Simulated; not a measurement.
{"formula": "La2MgRh3Sn4", "space_group": "P-4m2", "property": "plasma frequency and Fermi velocity", "method": {"name": "r²SCAN", "program": "The DFT code and BoltzTraP2 26.3.1", "known_error": "In our tests on 28 metals, its plasma frequencies missed the measured ones by 13% in the median and were mostly too high, most of all in the magnets Fe and FeSn, at 1.7 and 2.6 times the measured."}, "notes": ["BoltzTraP2 interpolated the bands from 594 irreducible k-points. The sums over the Fermi surface are at 300 K, without spin–orbit coupling. The plasma frequency is Drude's, unscreened. All electrons are taken to have one mean free path λ, which isn't calculated. Correlations that make electrons heavier are left out."], "values": {"plasma_frequency_eV": 3.75, "rms_fermi_velocity_1e5_m_per_s": 4.33, "resistivity_times_mean_free_path_1e-16_ohm_m2": 16.5, "lowest_plasma_frequency_eV": 2.13, "highest_plasma_frequency_eV": 4.34, "resistivity_times_mean_free_path_along_best_axis_1e-16_ohm_m2": 12.9, "resistivity_times_mean_free_path_along_worst_axis_1e-16_ohm_m2": 37.5}, "structure": {"cell": {"a": 4.514, "c": 11.172}, "sites": [["La", "2g", 0, 0.5, 0.2597], ["Mg", "1a", 0, 0, 0], ["Rh", "1b", 0.5, 0.5, 0], ["Rh", "2g", 0, 0.5, 0.6239], ["Sn", "1c", 0.5, 0.5, 0.5], ["Sn", "1d", 0, 0, 0.5], ["Sn", "2g", 0, 0.5, 0.8568]], "relaxed_in": "r²SCAN", "starting_structure": "a calculated one from the Alexandria database"}, "ground_state": {"method": "r²SCAN", "program": "dft", "energy_above_hull_meV_per_atom": 63, "magnetic_order": "none"}, "notes_on_the_results": {"notes": ["The plasma frequency is 4.34 eV in the ab plane and 2.13 along c, with a root mean square of 3.75. On their own k-mesh, these sums have 0.65 states per eV and atom at the Fermi level.", "The resistivity times λ is 12.9 × 10⁻¹⁶ Ω m² in the ab plane and 37.5 along c, with a harmonic mean of 16.5."]}, "run_times": {"this_property": ["r²SCAN single point with band energies (10 atoms, 196 k-points, bands at 42 k-points): 41 s on 4 vCPUs (Intel Xeon).", "r²SCAN single point with band energies, 6 runs (10 atoms, 196 k-points): from 14 s (bands at 105 k-points) to 38 s (bands at 320 k-points) on 16 vCPUs (AMD EPYC), summing to 2.9 min.", "BoltzTraP2, band interpolation and Boltzmann transport, 4 runs (10 atoms, 8 bands): from 4 s (105 irreducible k-points) to 5 s (594 irreducible k-points) on 4 vCPUs, summing to 19 s.", "Together these used 50 vCPU-minutes."]}}